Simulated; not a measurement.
{"property": "capture of carriers at a defect's level", "host": "silicon", "formula": "Si", "space_group": "Fd-3m", "defect": "S on a site of Si next to an interstitial Ni", "symbol": "S_Si–Ni_i", "level": "(+2/+1)", "series": ["Capture at the levels of S_Si–Ni_i in silicon", "Capture at the (+2/+1) level of S_Si in silicon, alone and with a neighbouring defect", "Capture at the (+2/+1) level of Ni_i in silicon, alone and with a neighbouring defect"], "method": "Every value is calculated by DFT, and not measured, in our plane-wave PAW DFT code. Each is under its method's name: the screened hybrid HSE06; DD-r²SCAN, which is r²SCAN with a share of 1/ε∞ = 0.089 of unscreened exact exchange; the middle-range hybrid HISS; or plain r²SCAN, whose gap is too narrow. The cell has 216 sites, on r²SCAN's lattice, with a shifted 2×2×2 k-mesh and smooth cutoffs centred on 360 eV (HSE06 and HISS) and 480 eV (DD-r²SCAN and r²SCAN). Each charge's start came from a search of many sites, shapes and spins in r²SCAN and HSE06, on an earlier build. HSE06 relaxed those starts. To find two states that a downhill path joins, one charge's structure is then given the other charge and relaxed. Each method relaxed both states at those spins, and followed each along the line through the minima, with closed shells kept unpolarised. Lower electronic states were searched for at both minima's structures, and not at the other points. The points take a looser SCF tolerance than the default, which moved a test's energy by under 0.2 meV. Where the carrier leaves its orbital on the defect, the difference of the two curves is extended as a straight line. Levels have Kumagai and Oba's correction (Phys. Rev. B 89, 195205), and count from that method's own band edges. Cross-sections follow Alkauskas, Yan and Van de Walle (Phys. Rev. B 90, 075202), on each method's anharmonic curves. All take HSE06's electron–phonon coupling with the bands within 26 meV of the edge, uncorrected for the cell's charge, and a point charge's Sommerfeld factor at HSE06's harmonic mean mass. That analysis is by our own code. There is no spin–orbit coupling, dispersion term, vibrational entropy or narrowing of the gap by vibrations.", "lab_check": {"result": "This kind missed most of the marks that were set before it was compared with measurements. Only its levels passed. The figures are HSE06's, mostly for Si, Ge and GaN, and no gate oxide or silicon nitride was checked.", "levels": "Passed in HSE06 and DD-r²SCAN, and missed in the other two. 55 of 57 were found, and missed by 0.13 eV on average (10% of the gap), and by up to 0.67. DD-r²SCAN's missed by 0.13, HISS's by 0.18 and r²SCAN's by 0.28. Differences within a host missed by 0.14 eV, which is 90% of their mean size, though those over 0.2 eV had the right sign in 93% of pairs. The only three in oxides (Ga₂O₃ and ZnO) were all about 0.4 eV too shallow (34 to 71% of their depth). HSE06's gaps of GaN and AlN are 8% too narrow, and the other hybrids' 5 to 16% too wide. Oxides' gaps may be further off.", "relaxation_energies": "Missed. 20 were too large by 0.17 eV on average (53% of the measured mean), as an offset and not a factor, and the other hybrids' were larger still. In GaN about 0.07 eV of that comes from how the measured ones are defined. Changes within a host were good to 28%, and those over 0.1 eV had the right sign in 96% of pairs. Ten phonon energies were 37% too low, largely as they leave out the ions beyond the cell.", "light": "Missed. All 16 energies were too low, by 0.45 eV on average (17%; DD-r²SCAN's missed by 12% and HISS's by 11%) and by up to 1.3 in ZnO, though changes over 0.2 eV within a host all had the right sign. Ten widths in GaN were within 11% on average, but their order was unreliable.", "cross_sections": "Missed badly. 30 of 44 got a value. The 16 that release under three times their relaxation energy were off by a median factor of 10, and by up to 10⁵. The other 14 were off by a median factor of about 6,000, and by up to 10¹⁰ or more, nearly all too low, as were all 7 at attractive centres.", "barriers": "Missed. The cross-sections' own had a value for only 11, which missed by 0.02 eV on average, or as much as their size. Of the 16 classical barriers on the curves, 8 were under 0.1 eV, and the rest were 0.12 to 2.3 eV. So a high barrier or a small cross-section here doesn't show that the real capture is slow."}, "known_error": "A random sample, of 69 levels of 25 defects, was repeated in HSE06 in a cell about twice as large, at one k-point. In gaps over 2 eV the levels moved by 0.3% of the gap on average, the relaxation energies by 1.5% of their mean and the barriers by 5% of theirs. In narrower gaps those were 1.3%, 7% and 27%, the last mostly in a few cases. Cross-sections typically moved under twofold, but at worst by over 10⁵ (in Ge). By the later, fuller set of those repeats, about one in nine distances between the minima, and one in seven Huang–Rhys factors, moved by 10% or more. Searching 26 crossings in all coordinates changed their barriers by about 20% of their mean, and lowered 5 by over 0.1 eV. In a small cell, VASP's HSE06 repeated 172 sums of the two relaxation energies to 0.3% of their mean in the wider gaps, and to 0.5% in the narrower. In one more it ended in another electronic state, and was 55% higher. A barrier that rests on an extended curve is rough. Searching 61 defects again, with three times the random moves, found a lower state at 7 of their 183 stable charges (4%).", "definitions": "Q is the mass-weighted distance along the straight line from the higher charge's minimum (x = 0) to the lower's (x = 1). A charge's relaxation energy is its energy at the other's structure above its own minimum. Its phonon energy is from the cell's curvature along Q about that minimum, and its Huang–Rhys factor counts the phonons in its relaxation. A barrier on the curves is the least classical energy at which the two states meet, with the carrier at its band's edge. Tunnelling or a crossing off the line can make a real activation energy far lower, and a repulsive centre's field adds to it. Marcus's is (released − λ)²/4λ, for the mean relaxation energy λ, where the two are within twofold. A capture is inverted if it releases more than the final charge's relaxation energy. Light's energies are vertical ones, between the level and that band's edge. They're given where they lie in the gap and both charges keep the carrier on the defect, and don't show that it glows. A width is at half height, for a Gaussian. It takes one vibration along the line for all those in the cell, and so is narrower than they would give wherever soft and stiff ones both take part. A cross-section is for direct capture by many phonons alone, into one final structure, and is the coefficient over √(3kT/m), with the density-of-states mass. It leaves out capture through excited or hydrogen-like states, other vibrations, Auger capture and light, so a real one can be far larger. The carrier is taken to be in its band, though many oxides trap holes by themselves. A host's atom between the sites, with an empty site beside it, has sometimes just swung aside by about 1 Å, with its bonds whole. A small v is a vacancy.", "band_gap_eV": {"HSE06": 1.14, "DD-r²SCAN": 1.15, "HISS": 1.42, "r²SCAN": 0.77}, "level_above_valence_band_eV": {"HSE06": 0.48, "DD-r²SCAN": 0.41, "HISS": 0.65, "r²SCAN": 0.17}, "distance_between_the_minima_u½Å": {"HSE06": 1.66, "DD-r²SCAN": 1.29, "HISS": 2.83, "r²SCAN": 1.32}, "longest_move_of_an_atom_Å": {"HSE06": 0.21, "DD-r²SCAN": 0.12, "HISS": 0.35, "r²SCAN": 0.14}, "states": [{"charge": 2, "net_spin_μB": 0, "structure_in_HSE06": "One S lies on a 4-fold site of Si, with 1 Ni at 2.14 Å and 4 Si at 2.31 to 2.85 Å. One Ni lies between the sites, with 1 S at 2.14 Å and 5 Si at 2.25 to 2.57 Å. Those two atoms are 2.14 Å apart.", "relaxation_energy_eV": {"HSE06": 0.13, "DD-r²SCAN": 0.09, "HISS": 0.26, "r²SCAN": 0.07}, "phonon_energy_meV": {"HSE06": 19, "DD-r²SCAN": 22, "HISS": 17, "r²SCAN": 19}, "Huang_Rhys_factor": {"HSE06": 6.6, "DD-r²SCAN": 4.3, "HISS": 16.0, "r²SCAN": 3.6}}, {"charge": 1, "net_spin_μB": 1, "structure_in_HSE06": "One S lies 0.44 Å from a 4-fold site of Si, with 1 Ni at 2.21 Å and 3 Si at 2.27 to 2.48 Å. One Ni lies between the sites, with 1 S at 2.21 Å and 5 Si at 2.26 to 2.62 Å. Those two atoms are 2.21 Å apart.", "relaxation_energy_eV": {"HSE06": 0.08, "DD-r²SCAN": 0.07, "HISS": 0.15, "r²SCAN": 0.05}, "phonon_energy_meV": {"HSE06": 18, "DD-r²SCAN": 21, "HISS": 13, "r²SCAN": 16}, "Huang_Rhys_factor": {"HSE06": 4.4, "DD-r²SCAN": 3.6, "HISS": 11.0, "r²SCAN": 3.4}}], "electron_capture": {"reaction": "S_Si–Ni_i(+2) + e⁻ → S_Si–Ni_i(+1)", "centre": "attractive", "energy_released_eV": {"HSE06": 0.66, "DD-r²SCAN": 0.74, "HISS": 0.77, "r²SCAN": 0.6}, "barrier_on_the_curves_eV": {"HSE06": "not found, as the level stops moving", "DD-r²SCAN": "not found, as the level stops moving", "HISS": "not found, as the level stops moving", "r²SCAN": "not found, as the level stops moving"}, "Marcus's_barrier_eV": {"HSE06": 0.74, "DD-r²SCAN": 1.27, "HISS": 0.38, "r²SCAN": 1.19}, "emitted_light_eV": {"HSE06": 0.58, "DD-r²SCAN": 0.66, "HISS": 0.61, "r²SCAN": 0.55}, "its_width_at_0_K_eV": {"HSE06": 0.06, "DD-r²SCAN": 0.08, "HISS": 0.07, "r²SCAN": 0.07}, "absorbed_light_that_frees_the_carrier_eV": {"HSE06": 0.78, "DD-r²SCAN": 0.83, "HISS": 1.03, "r²SCAN": 0.67}, "no_cross_section": "The curves give none."}, "hole_capture": {"reaction": "S_Si–Ni_i(+1) + h⁺ → S_Si–Ni_i(+2)", "centre": "repulsive", "energy_released_eV": {"HSE06": 0.48, "DD-r²SCAN": 0.41, "HISS": 0.65, "r²SCAN": 0.17}, "barrier_on_the_curves_eV": {"HSE06": 0.22, "DD-r²SCAN": 0.28, "HISS": 0.09, "r²SCAN": 0.03}, "Marcus's_barrier_eV": {"HSE06": 0.35, "DD-r²SCAN": 0.33, "HISS": 0.24, "r²SCAN": 0.05}, "emitted_light_eV": {"HSE06": 0.36, "DD-r²SCAN": 0.32, "HISS": 0.39, "r²SCAN": 0.11}, "its_width_at_0_K_eV": {"HSE06": 0.12, "DD-r²SCAN": 0.11, "HISS": 0.17, "r²SCAN": 0.08}, "absorbed_light_that_frees_the_carrier_eV": {"HSE06": 0.56, "DD-r²SCAN": 0.49, "HISS": 0.81, "r²SCAN": 0.23}, "doubts_on_the_cross_section": "In HSE06 the capture releases over three times its relaxation energy, where one vibration gives far too little, and other routes usually take over.", "direct_multiphonon_cross_section_at_300_K_cm²": {"HSE06": 5.1e-19, "DD-r²SCAN": 1.9e-19, "HISS": 2.6e-17, "r²SCAN": 1.2e-16}, "its_range_among_the_hybrids_in_decades": 2.1, "in_HSE06": {"coupling_eV_per_u½Å": 0.01, "coupling_taken_at": "S_Si–Ni_i(+2)", "Sommerfeld_factor_at_300_K": 0.042, "coefficient_at_300_K_cm³_per_s": 8e-12, "cross_section_cm²": {"150 K": 6.8e-21, "450 K": 4.5e-18}, "its_activation_energy_near_300_K_eV": 0.15}}, "agreement_between_methods": {"the_level_lies": {"in the gap's lower half": "HSE06, DD-r²SCAN, HISS and r²SCAN"}, "the_electron's_capture_is": {"inverted": "HSE06, DD-r²SCAN, HISS and r²SCAN"}, "the_hole's_capture_is": {"inverted": "HSE06, DD-r²SCAN, HISS and r²SCAN"}, "range_of_λ_among_the_hybrids_as_percent_of_its_mean": 94}, "atoms_in_HSE06": {"orbital_that_takes_the_carrier": "By Löwdin's projections at x = 0.5 and one k-point, which can make like atoms differ, it has 25% on Si1 (mostly p), 15% on Ni1 (mostly d), 10% on S1 (mostly s) and 5% on Si4 (mostly p), and 9% on the half of the atoms that is furthest from the defect.", "bonds_and_near_distances_that_change_most_Å_from_+2_to_+1": ["Si5–Ni1 2.462 → 2.538", "S1–Ni1 2.144 → 2.213", "Si2–S1 2.546 → 2.479", "Si4–S1 2.353 → 2.304", "Si2–Ni1 2.304 → 2.257", "Si7–Ni1 2.573 → 2.617"], "columns": "atom | place at x = 0, in Å from the defect's middle | move to x = 1, in Å | moments at x = 0 and 1, in μB", "nearest_atoms": ["Ni1 | 0.32 0.19 -1.00 | -0.04 0.01 0.05 | 0.00 0.30", "S1 | -0.32 -0.19 1.00 | -0.12 0.13 0.12 | 0.00 0.07", "Si1 | 1.26 -1.83 -0.71 | 0.00 -0.02 -0.07 | 0.00 0.19", "Si2 | -1.74 1.16 -0.62 | -0.01 -0.01 0.02 | 0.00 -0.01", "Si3 | 1.12 1.11 2.26 | -0.03 0.02 0.03 | 0.00 0.01", "Si4 | -1.66 -1.70 2.22 | 0.00 0.03 0.03 | 0.00 0.03", "Si5 | 2.54 -0.28 -1.95 | 0.00 -0.03 -0.02 | 0.00 0.03", "Si6 | -0.22 2.46 -1.92 | 0.02 -0.03 0.02 | 0.00 0.00", "Si7 | 1.10 1.04 -3.31 | 0.02 -0.01 0.02 | 0.00 0.02"]}, "curves_in_HSE06": {"columns": "x | Q in u½Å | the cell's energy in eV above its own minimum, of S_Si–Ni_i(+2) | of S_Si–Ni_i(+1). Brackets mark a point that the curve leaves out, as one charge's electrons are changing their state there or before it, and a dash one that wasn't obtained.", "points": ["-3.72 | -6.18 | 2.735 | –", "-3.17 | -5.27 | 1.592 | –", "-2.28 | -3.79 | 0.652 | (0.766)", "-1.07 | -1.77 | 0.132 | 0.267", "0.00 | 0.00 | 0.000 | 0.080", "0.25 | 0.42 | 0.008 | 0.050", "0.50 | 0.83 | 0.031 | 0.024", "0.75 | 1.25 | 0.070 | 0.007", "1.00 | 1.66 | 0.126 | 0.000", "2.17 | 3.61 | 0.602 | 0.165", "3.23 | 5.36 | 1.310 | 0.593", "4.45 | 7.39 | 2.401 | 1.392", "5.74 | 9.54 | (3.833) | 2.629"]}, "repeats": {"HSE06_in_64_sites_at_one_k_point": {"level_above_valence_band_eV": 0.43, "distance_u½Å": 1.48, "relaxation_energies_eV": [0.08, 0.08], "barriers_eV": {"electron": "not found, as the level stops moving", "hole": 0.33}, "sum_of_that_cell's_own_two_relaxation_energies_at_those_structures_eV": {"HSE06 in our DFT code": 0.16, "HSE06 in VASP 6.6.1, at 600 eV": 0.161, "the RPA on HSE06's orbitals, in our DFT code, for which one k-point is rough, above all in a narrow gap": 0.119}}, "HSE06_in_512_sites_at_one_k_point": {"level_above_valence_band_eV": 0.48, "distance_u½Å": 1.73, "relaxation_energies_eV": [0.13, 0.09], "barriers_eV": {"electron": "not found, as the level stops moving", "hole": 0.2}, "cross_sections_at_300_K_cm²": {"hole": 2.5e-19}}}, "host_crystal": {"primitive_cell_Å": ["0.0000 2.7221 -2.7221", "-2.7221 -2.7221 0.0000", "0.0000 2.7221 2.7221"], "supercell_matrix": [[-3, -6, -3], [-3, 0, 3], [-3, 0, -3]], "nearest_image_Å": 16.3, "means_over_directions_in_HSE06": {"optical_permittivity": 11.22, "static_permittivity": 11.2}, "masses_of_one_band_and_valley_in_HSE06": {"electron": {"density_of_states": 0.32, "harmonic_mean": 0.26}, "hole": {"density_of_states": 0.57, "harmonic_mean": 0.22}}}, "notes_on_the_results": {"notes_with_values_in_HSE06_unless_they_name_another_method": ["In HSE06, DD-r²SCAN, HISS and r²SCAN the level stops moving along the line before it reaches the conduction band. An excited state, which an extended curve may follow, or other motions could still take it there, so this doesn't show that electrons are captured slowly."]}, "run_times": ["HSE06 relaxation and search for lower electronic states in our DFT code, 3 runs (217 atoms): 39 to 56 s each on one H200.", "HSE06 in our DFT code: both charges' relaxations, the points of both curves, and the searches for lower electronic states, 3 runs (65 to 513 atoms): 82 to 787 s each on one H200.", "HSE06 relaxation of the perfect supercell, and band edges in the primitive cell, in our DFT code, 2 runs (216 to 512 atoms): 15 to 26 s each on one H200.", "HSE06 electron–phonon couplings with the band edges in our DFT code, 2 runs (217 to 513 atoms): 318 to 1,105 s each on one H200.", "DD-r²SCAN in our DFT code: both charges' relaxations, the points of both curves, and the searches for lower electronic states (217 atoms): 727 s on one H200.", "DD-r²SCAN relaxation of the perfect supercell, and band edges in the primitive cell, in our DFT code (216 atoms): 21 s on one H100.", "HISS in our DFT code: both charges' relaxations, the points of both curves, and the searches for lower electronic states (217 atoms): 527 s on one H200.", "HISS relaxation of the perfect supercell, and band edges in the primitive cell, in our DFT code (216 atoms): 27 s on one H200.", "r²SCAN in our DFT code: both charges' relaxations, the points of both curves, and the searches for lower electronic states (217 atoms): 1,907 s on 32 vCPUs (AMD EPYC).", "r²SCAN relaxation of the perfect supercell, and band edges in the primitive cell, in our DFT code (216 atoms): 62 s on 32 vCPUs (AMD EPYC).", "HSE06 relaxation of the perfect supercell, and band edges in the primitive cell, in our DFT code (64 atoms): 10 s on one H100.", "HSE06 search for the two states' crossing in all coordinates, in our DFT code, 2 runs (217 atoms): 888 to 1,795 s each on one H200.", "two points in the RPA on HSE06's orbitals in our DFT code, in the small cell, 2 runs (65 atoms): 161 to 252 s each on one H200."]}